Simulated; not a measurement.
{"formula": "Zr2MoAl", "space_group": "P4/mmm", "property": "electric field gradients and quadrupole couplings", "method": {"name": "r²SCAN", "program": "dft", "known_error": "In our tests on 74 crystals, 83 quadrupole couplings of various elements lay typically 10% from the measured ones, and within 25% four times in five, though small ones can be far off."}, "notes": ["The gradients are for atoms at rest. Vzz is the tensor's principal value of largest size. A coupling is the size of eQVzz/h, for the isotope's tabulated quadrupole moment Q (Stone, IAEA, INDC(NDS)-0833, 2021)."], "caution": "Some of these results are doubtful; see the notes after them.", "values": {"sites": {"Zr": {"Vzz_1e21_V_per_m2": 2.9, "asymmetry": 0.0, "isotope": "91Zr", "quadrupole_coupling_size_MHz": 12.3, "highest_NQR_line_MHz": 3.7}, "Mo": {"Vzz_1e21_V_per_m2": 5.01, "asymmetry": 0.0, "isotope": "95Mo", "quadrupole_coupling_size_MHz": 2.67, "highest_NQR_line_MHz": 0.8}, "Al": {"Vzz_1e21_V_per_m2": -1.15, "asymmetry": 0.0, "Vzz_axis": "along c (towards a neighbouring Mo)", "isotope": "27Al", "quadrupole_coupling_size_MHz": 4.09, "highest_NQR_line_MHz": 1.23}}}, "structure": {"cell": {"a": 3.443, "c": 6.442}, "sites": [["Zr", "2g", 0, 0, 0.2381], ["Mo", "1c", 0.5, 0.5, 0], ["Al", "1d", 0.5, 0.5, 0.5]], "relaxed_in": "r²SCAN", "starting_structure": "a calculated one from the Alexandria database"}, "ground_state": {"method": "r²SCAN", "program": "dft", "energy_above_hull_meV_per_atom": 44, "magnetic_order": "none"}, "notes_on_the_results": {"notes": ["By Löwdin's projections, Al's p orbital along the axis of Vzz holds 0.89 electrons, and the two across it 0.80 each on average. These counts move charge from anions to cations, so they compare only between sites with like neighbours, and to about 0.03 electron. In our tests an imbalance of under 0.2 electron followed the gradient poorly.", "At Zr and Mo, a coarser mesh of k-points may change the gradient by up to a quarter, or by 0.04 × 10²¹ V/m² where it is small."]}, "run_times": {"this_property": ["r²SCAN single point with electric field gradients (4 atoms, 12,696 k-points): 11 s on 16 vCPUs (AMD EPYC).", "r²SCAN single point with electric field gradients (4 atoms, 5,202 k-points): 19 s on 4 vCPUs (AMD EPYC).", "r²SCAN single point (4 atoms, 2,744 k-points): 15 s on 4 vCPUs (AMD EPYC).", "Together these used 5.2 vCPU-minutes."]}}